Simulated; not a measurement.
{"formula": "Mg4PdSn", "space_group": "C2/c", "property": "optical response and colour of a metal", "method": {"name": "r²SCAN", "program": "dft", "known_error": "In our tests on 21 metals, its reflectance near 633 nm missed the measured one by 4 percentage points in the median, but by 19 to 28 in copper, TiN and AuAl₂, and in an earlier test by 38 in VN."}, "notes": ["The spectrum is that of independent particles, without local fields or spin–orbit coupling. The free electrons' damping isn't calculated, but taken as 0.1 eV. The transitions between bands are smeared by 0.1 eV, and their lifetimes, which would smooth peaks and dips, are left out.", "A reflectance is a flat surface's at normal incidence, and the colour is that of its mirror reflection in daylight. They and ε are means over polarisations. The film is free-standing and has that mean ε, and the sunlight is AM1.5G. The sphere is far smaller than the wavelength, and a value for a range is a mean over photon energy.", "The lowest plasmon is taken as the first energy at which ε₁ rises through zero with an ε₂ under 2, or under 5 if that zero is sharp. The strongest peak of energy loss can lie far higher. Over 8 eV ε₁ often grazes zero, so the plasmon can be many eV wide, and another zero could have counted. Its energy hasn't been tested against measurement."], "structure": {"cell": {"a": 7.946, "b": 12.567, "c": 5.532, "beta": 108.95}, "sites": [["Mg", "8f", 0.1059, 0.1708, 0.0489], ["Mg", "8f", 0.2137, 0.4239, 0.3637], ["Pd", "4e", 0, 0.0036, 0.25], ["Sn", "4e", 0, 0.6291, 0.25]], "relaxed_in": "r²SCAN", "starting_structure": "a calculated one from the Alexandria database"}, "values": {"unscreened_plasma_energy_of_free_electrons_eV": 3.9, "least_unscreened_plasma_energy_over_polarisations_eV": 3.5, "polarisation_of_plasmon_and_onset": "in the direction in which the crystal conducts best", "lowest_plasmon_eV": 11.34, "interband_onset_eV": null, "reflectance_percent": {"450 nm": 69, "550 nm": 68, "633 nm": 69, "650 nm": 69}, "permittivity_at_633_nm": {"ε1": -14, "ε2": 26}, "interband_ε2": {"0.5 eV": 85, "0.75 eV": 55, "1 eV": 42, "1.25 eV": 39, "1.5 eV": 38, "2 eV": 24, "3 eV": 11, "5 eV": 2.8}, "plasmonic_quality_−ε1/ε2_at_633_nm": 0.55, "colour_CIELAB": {"L*": 86, "a*": 1, "b*": -1, "C*": 1}, "sunlight_absorbed_by_an_opaque_piece_percent": 31, "daylight_through_a_10_nm_film_percent": 18, "width_of_hyperbolic_range_eV": 0.0, "absorption_of_a_small_sphere_in_water_um2_per_um3": {"400 to 700 nm": 12, "700 to 1350 nm": 3.7}, "mean_interband_ε2_from_800_to_2500_nm": 49}, "ground_state": {"method": "r²SCAN", "program": "dft", "energy_above_hull_meV_per_atom": 69, "magnetic_order": "none"}, "notes_on_the_results": {"notes": ["The free electrons' plasma energy is 3.90 eV (4.4 at 35° from a, 3.8 along b and 3.5 at 16° from c). The plasmon is given for light polarised in the direction in which the crystal conducts best. With the transitions between bands, the lowest plasmon lies at 11.34 eV, where that polarisation's ε₁ rises through zero and ε₂, with the free electrons' part, is 0.51.", "For light polarised in the direction in which the crystal conducts best, the ε₂ of the transitions between bands is already over 1 at 0.3 eV, the lowest energy that is looked at, so no onset is given. A clear window, in which it stays under 1 just above the plasmon, is looked for only where the plasmon lies under 5 eV.", "At 633 nm, depending on the polarisation, the reflectance runs from 67 to 73%, a contrast of 6 points.", "The absorption of a small sphere of it in water has no strong, clear peak between 0.5 and 5 eV, but rises to 185 μm² per μm³ by 5 eV. The sphere's plasmon needs ε₁ near −3.5 and a small ε₂.", "From 1.13 eV to 1.40 eV, ε₁ is negative for one polarisation and positive for another. But to count as hyperbolic it has to be larger in size than ε₂ in both, and no such range is 0.05 eV wide. Within that stretch it comes nearest at 1.24 eV, where ε is −9.8 + 41i perpendicular to the bc plane and 2.5 + 38i along c."]}, "run_times": {"this_property": ["r²SCAN single point with independent-particle optics (12 atoms, 288 k-points, 158 bands, k·p interpolation between the k-points): 65 s on 16 vCPUs (AMD EPYC)."]}}